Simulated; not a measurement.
{"formula": "CrNiB", "space_group": "C2/m", "property": "relaxed structure and formation energy", "method": {"name": "r²SCAN", "program": "dft", "known_error": "On magnetic metals in our tests, it missed measured formation enthalpies by 0.08 eV per atom and volumes by 2% on average. Its competing phases and elements may have used any of our builds. Put on one zero, their energies agreed within 0.13 meV per atom in nine of ten, but about one magnetic run in fifty ended in another state."}, "notes": ["A learned potential took the relaxation's first steps, and DFT finished it. No distortion of lower symmetry was looked for, except any that an order of spins or orbitals brings, so the crystal may be unstable against one.", "The hull is built from a list of measured and predicted phases of these elements, in the same method. Most of those were relaxed by a learned potential and then loosely by DFT, which in a few left the potential's cell as it was.", "In our tests the cohesive energies of 22 transition metals missed by 0.4 eV per atom on average, and a compound carries its elements' errors in proportion.", "The states at the Fermi level are averaged over about 0.1 eV.", "Our list of phases has no other structure of this formula, so none was compared.", "r²SCAN puts the magnetic metals Cr, Fe and Co too low in energy beside many of their compounds, so one that has been made can seem unstable, most of all where that element is among its competing phases. In our tests, the formation energies of CoSb, Co₂P, Zr₂Co, HfCo₂, FeGe, FeSi and Cr₃Si lay about 0.1 to 0.2 eV per atom above measured ones, but those of Pt's alloys with Cr or Fe (CrPt₃, FePt, FePt₃ and Fe₃Pt) lay about as far below.", "r²SCAN can give a metal moments that are too large, or that the real one lacks, and can choose the wrong order."], "structure": {"cell": {"a": 8.071, "b": 2.996, "c": 5.728, "beta": 126.15}, "sites": [["Cr", "4i", 0.0822, 0, 0.3437], ["Ni", "4i", 0.3163, 0, 0.9053], ["B", "4i", 0.3741, 0, 0.3366]], "relaxed_in": "r²SCAN", "before_relaxation": {"source": "a calculated one from the Alexandria database", "space_group": "C2/m", "cell": {"a": 7.912, "b": 3.012, "c": 5.691, "beta": 125.5}, "sites": [["Cr", "4i", 0.085, 0, 0.3537], ["Ni", "4i", 0.3195, 0, 0.9076], ["B", "4i", 0.3729, 0, 0.3388]]}}, "values": {"formation_energy_eV_per_atom": -0.272, "energy_above_hull_meV_per_atom": 31, "cohesive_energy_eV_per_atom": 5.05, "band_gap_eV": 0.0, "states_at_fermi_level_per_eV_per_atom": 0.43, "unenhanced_sommerfeld_coefficient_mJ_per_K2_per_mol_of_atoms": 1.01, "density_g_per_cm3": 7.22, "volume_Å3_per_atom": 9.32, "magnetic_order": "antiferromagnetic", "kind_of_order_is_decided_in_this_method": true, "net_moment_μB_per_formula_unit": 0.0, "dimensions_of_bonding": 3, "is_polar": false, "nearest_neighbours_Å": {"B–B": 1.77, "Ni–B": 2.0, "Cr–B": 2.23}, "neighbours": {"Cr": "5 B (4 at 2.23 and 1 at 2.38 Å), 6 Ni at 2.52 to 2.64 Å and 5 Cr (2 at 2.66, 1 at 2.79 and 2 at 3.00 Å)", "Ni": "3 B (2 at 2.00 and 1 at 2.23 Å), 3 Ni (2 at 2.44 and 1 at 2.48 Å) and 6 Cr at 2.52 to 2.64 Å", "B": "1 B at 1.77 Å, 3 Ni (2 at 2.00 and 1 at 2.23 Å) and 5 Cr (4 at 2.23 and 1 at 2.38 Å)"}, "lowest_mixture_of_other_formulas": [{"formula": "Cr3Ni20B6", "space_group": "Fm-3m", "share_of_atoms": 0.483, "formation_energy_eV_per_atom": -0.217, "structure_is_by_analogy": true}, {"formula": "CrB", "space_group": "I4_1/amd", "share_of_atoms": 0.467, "formation_energy_eV_per_atom": -0.424, "structure_is_from": "the Materials Project"}, {"formula": "Cr", "share_of_atoms": 0.05}], "energy_above_that_mixture_meV_per_atom": 31}, "notes_on_the_results": {"notes": ["The formation energy is relative to antiferromagnetic bcc Cr, ferromagnetic fcc Ni and α-rhombohedral B.", "The relaxed crystal is itself among the listed phases, one from Alexandria."]}, "run_times": {"relaxation_and_ground_state": ["The learned potential PET-OMat, first guess at the structure, which DFT may not use (6 atoms): 7 s on 4 vCPUs (Intel Xeon).", "r²SCAN single point, 15 runs (6 atoms): from 11 s (960 k-points, light settings) to 41 s (900 k-points, spin-polarised, light settings) on 4 vCPUs (AMD EPYC), summing to 5.1 min.", "r²SCAN single point, 22 runs (spin-polarised): from 9 s (12 atoms, 378 k-points, light settings) to 25 s (12 atoms, 480 k-points, light settings) on 16 vCPUs (AMD EPYC), summing to 5.4 min.", "r²SCAN relaxation, 8 runs: from 8 s (6 atoms, 756 k-points, 6 steps) to 27 s (6 atoms, 756 k-points, spin-polarised, 7 steps) on 16 vCPUs (AMD EPYC), summing to 2.7 min.", "r²SCAN single point with band energies (6 atoms, 1,512 k-points, bands at 947 k-points, spin-polarised): 30 s on 16 vCPUs (AMD EPYC).", "Together these used 2.6 vCPU-hours."]}}